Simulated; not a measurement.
{"material": "amorphous Si₀.₅Y₀.₅O₁.₅N₀.₁₇ on 4H-SiC", "family": "amorphous insulators on GaN and silicon carbide", "design": {"channel": "4H-SiC", "host": "Si", "guest": "Y", "share": 0.5, "nitrogen": 0.1}, "what": "one cell of amorphous Si₀.₅Y₀.₅O₁.₅N₀.₁₇", "formula": "Y21N7O63Si21", "method": "Quenched from the melt with the learned potential PET-MAD, which also gave the vibrations, and relaxed with its cell in r²SCAN (our DFT code). The gap with vibrations is from one snapshot, so its difference from the gap at rest is noisy. A gap is at Γ. It passes over one filled level for every 20 anions, and up to as many empty ones that are spread over fewer than ten atoms. The optical permittivity is from r²SCAN in VASP.", "check_against_measurements": {"summary": "Barriers for holes were compared with 18 photoemission values from three groups, mostly of simple oxides on GaN. A change of insulator within one group's values was 0.63 eV off, against 1.03 eV for predicting no change, but among the metal oxides alone it was hardly better than predicting no change. Barriers for electrons failed the same check (1.6 eV off, no better than no change), and oxynitrides, the interface's own dipole and the other properties are unchecked.", "properties": {"barrier for holes": {"bar": "missed, with an error in a change of 0.63 eV, where 0.5 was allowed and predicting no change gives 1.03", "least_change_taken_as_resolved": "0.65 eV"}}, "failed": {"barrier for electrons": "an error in a change of 1.63 eV, against a bar of 0.50 and 1.60 for predicting no change"}}, "known_limit": "Against 12 measured cases on GaN and SiC, ten of this method's conduction edges were within about 0.8 eV, as often high as low. MgO's was about 3 eV too low, and that of an oxide of Al and Ti 1.5 eV too high. So a change in the barrier for electrons between insulators was no better than predicting none.", "caveats": ["By our own rule, a cell is partly crystallised if its cations' strongest Bragg peak is over half a perfect crystal's. Glassy ones have 0.15 to 0.4 of it, and some lie between.", "The hybrid's gaps of these glasses can miss those of real films by about 2 eV either way. Silica's is 9.9 eV against a measured 8.9 (Afanas'ev and Stesmans, 2000), and MgO's barriers on GaN are 2.3 eV for holes and 0.1 for electrons, against a measured 1.2 and 2.8 (Supardan and colleagues, 2019)."], "quench_ps": 13.8, "partly_crystallised": false, "density_g_cm3": 3.932, "optical_permittivity_zz": 3.176, "gap_ev": {"r2scan": 4.479, "hse06": 5.425, "dielectric_dependent_pbe0": 6.74, "dielectric_dependent_pbe0_with_vibrations": 6.576}, "cations": {"Si": {"anions_around": 4.0, "median_bond_angstrom": 1.639}, "Y": {"anions_around": 6.667, "median_bond_angstrom": 2.343}}, "largest_force_left_ev_angstrom": 0.028, "structure_from_learned_potential": {"lattice_angstrom": [[11.473, 0.0, 0.0], [0.0, 11.473, 0.0], [0.0, 0.0, 11.473]], "sites_fractional": [["Si", 0.2283, 0.9155, 0.2468], ["O", 0.8269, 0.0692, 0.9378], ["Y", 0.3694, 0.4999, 0.9989], ["O", 0.0614, 0.0802, 0.9872], ["Y", 0.7148, 0.1216, 0.1431], ["Si", 0.6808, 0.0088, 0.6965], ["Si", 0.5803, 0.326, 0.0476], ["O", 0.5651, 0.6137, 0.0589], ["O", 0.4435, 0.1802, 0.3197], ["N", 0.903, 0.503, 0.1487], ["O", 0.8001, 0.0926, 0.7021], ["Y", 0.1292, 0.1754, 0.4537], ["Y", 0.8249, 0.1458, 0.476], ["O", 0.5413, 0.27, 0.5], ["O", 0.5343, 0.3882, 0.925], ["O", 0.9355, 0.3583, 0.6867], ["O", 0.2592, 0.5506, 0.8208], ["Y", 0.0885, 0.3729, 0.1163], ["O", 0.1576, 0.3865, 0.4689], ["Si", 0.4176, 0.2726, 0.4303], ["O", 0.1327, 0.5253, 0.0125], ["O", 0.0856, 0.5546, 0.6204], ["Si", 0.8408, 0.5843, 0.2572], ["Si", 0.8268, 0.4005, 0.0713], ["O", 0.9665, 0.2553, 0.4282], ["O", 0.7635, 0.3349, 0.5022], ["O", 0.6379, 0.6087, 0.8338], ["O", 0.1909, 0.9848, 0.1323], ["O", 0.54, 0.8665, 0.9317], ["O", 0.2004, 0.2659, 0.2735], ["Y", 0.9584, 0.4258, 0.5083], ["Y", 0.5131, 0.8324, 0.113], ["O", 0.3676, 0.1432, 0.7375], ["O", 0.1334, 0.7053, 0.1532], ["O", 0.9937, 0.7717, 0.6783], ["Si", 0.548, 0.6174, 0.5055], ["Si", 0.942, 0.0137, 0.0196], ["O", 0.7171, 0.8554, 0.434], ["Y", 0.9715, 0.6689, 0.0397], ["O", 0.6207, 0.3965, 0.6703], ["N", 0.7092, 0.3241, 0.1177], ["O", 0.9124, 0.5606, 0.3808], ["Y", 0.3625, 0.2163, 0.1245], ["Si", 0.2755, 0.6996, 0.1417], ["O", 0.5865, 0.4861, 0.4591], ["O", 0.6543, 0.6645, 0.5822], ["Si", 0.6756, 0.6031, 0.97], ["Si", 0.0638, 0.9007, 0.4579], ["Y", 0.8251, 0.8946, 0.2725], ["Y", 0.8204, 0.7661, 0.5859], ["O", 0.7032, 0.581, 0.2661], ["Si", 0.1905, 0.0243, 0.9966], ["N", 0.1456, 0.2267, 0.654], ["O", 0.5168, 0.9597, 0.3756], ["Y", 0.3457, 0.7873, 0.4643], ["Y", 0.5441, 0.7458, 0.7301], ["Si", 0.1299, 0.5092, 0.8717], ["O", 0.1844, 0.8882, 0.5256], ["Si", 0.0448, 0.2853, 0.7439], ["O", 0.9718, 0.1849, 0.812], ["O", 0.3511, 0.5832, 0.1741], ["O", 0.582, 0.07, 0.7772], ["O", 0.9984, 0.0265, 0.4675], ["O", 0.3615, 0.3542, 0.6783], ["N", 0.3698, 0.4022, 0.3803], ["O", 0.1054, 0.3747, 0.8373], ["O", 0.5012, 0.6779, 0.3867], ["O", 0.2935, 0.0121, 0.3354], ["N", 0.7116, 0.8698, 0.7287], ["O", 0.2667, 0.3467, 0.0415], ["O", 0.3031, 0.1051, 0.9778], ["O", 0.3251, 0.1988, 0.5139], ["O", 0.5102, 0.8552, 0.5646], ["O", 0.1074, 0.8829, 0.3157], ["Y", 0.7741, 0.4533, 0.7695], ["O", 0.928, 0.315, 0.0253], ["O", 0.7738, 0.7024, 0.994], ["Y", 0.4034, 0.9868, 0.8439], ["Y", 0.5213, 0.5253, 0.261], ["O", 0.4802, 0.3794, 0.1368], ["O", 0.7629, 0.4844, 0.9637], ["O", 0.7509, 0.0787, 0.3212], ["Y", 0.0784, 0.6623, 0.3371], ["O", 0.435, 0.6223, 0.5946], ["O", 0.7407, 0.2667, 0.8336], ["O", 0.6883, 0.913, 0.1287], ["O", 0.8973, 0.0393, 0.1495], ["O", 0.1482, 0.4858, 0.2676], ["O", 0.9361, 0.876, 0.9906], ["O", 0.2112, 0.9241, 0.9022], ["Si", 0.4309, 0.0393, 0.3015], ["Si", 0.8348, 0.1642, 0.8237], ["O", 0.3677, 0.8201, 0.7544], ["O", 0.9613, 0.8027, 0.4467], ["Y", 0.2174, 0.7521, 0.8344], ["N", 0.3267, 0.808, 0.2326], ["Si", 0.2919, 0.2318, 0.6574], ["O", 0.4544, 0.0175, 0.1667], ["Si", 0.9982, 0.634, 0.7007], ["Si", 0.6019, 0.9208, 0.482], ["Y", 0.2701, 0.509, 0.5846], ["Si", 0.6334, 0.3734, 0.5319], ["N", 0.0325, 0.6169, 0.8434], ["O", 0.6524, 0.0344, 0.5553], ["O", 0.8677, 0.5853, 0.6595], ["O", 0.5451, 0.188, 0.0326], ["Si", 0.2246, 0.3934, 0.3418], ["O", 0.2308, 0.6457, 0.4497], ["O", 0.3141, 0.716, 0.0038], ["Y", 0.5279, 0.2639, 0.7783], ["Y", 0.7393, 0.8753, 0.9294], ["O", 0.8944, 0.7177, 0.2235]]}, "structure_after_r2scan": {"lattice_angstrom": [[11.132, 0.216, 0.027], [0.216, 11.688, -0.203], [0.027, -0.203, 11.571]], "sites_fractional": [["Si", 0.2348, 0.916, 0.239], ["O", 0.828, 0.0701, 0.9331], ["Y", 0.3568, 0.4943, 0.9976], ["O", 0.0611, 0.0832, 0.9852], ["Y", 0.6958, 0.1198, 0.1424], ["Si", 0.6912, 0.0062, 0.6948], ["Si", 0.5788, 0.3315, 0.0466], ["O", 0.5611, 0.6341, 0.0584], ["O", 0.4559, 0.1812, 0.3186], ["N", 0.899, 0.5029, 0.1605], ["O", 0.8073, 0.0919, 0.7009], ["Y", 0.1344, 0.1682, 0.4453], ["Y", 0.819, 0.1526, 0.4664], ["O", 0.5521, 0.2728, 0.5021], ["O", 0.5311, 0.391, 0.9254], ["O", 0.9348, 0.3507, 0.682], ["O", 0.2341, 0.552, 0.8086], ["Y", 0.0882, 0.3747, 0.1197], ["O", 0.1587, 0.3809, 0.4698], ["Si", 0.4268, 0.2726, 0.4301], ["O", 0.1315, 0.5185, 0.0074], ["O", 0.0785, 0.5313, 0.6254], ["Si", 0.8354, 0.5906, 0.2682], ["Si", 0.8235, 0.4045, 0.0763], ["O", 0.9687, 0.252, 0.4204], ["O", 0.7683, 0.3433, 0.494], ["O", 0.6431, 0.6125, 0.8345], ["O", 0.1701, 0.98, 0.134], ["O", 0.5379, 0.8637, 0.9129], ["O", 0.204, 0.2669, 0.2693], ["Y", 0.9555, 0.4233, 0.505], ["Y", 0.5181, 0.8323, 0.0966], ["O", 0.373, 0.1458, 0.735], ["O", 0.1287, 0.704, 0.1559], ["O", 0.0299, 0.7438, 0.7121], ["Si", 0.5411, 0.6193, 0.5134], ["Si", 0.9419, 0.0178, 0.0197], ["O", 0.7213, 0.8534, 0.4289], ["Y", 0.9669, 0.6561, 0.048], ["O", 0.6299, 0.3982, 0.6754], ["N", 0.7108, 0.3214, 0.1161], ["O", 0.9095, 0.5732, 0.3914], ["Y", 0.3641, 0.2175, 0.1266], ["Si", 0.2725, 0.703, 0.1268], ["O", 0.5809, 0.4887, 0.4679], ["O", 0.6536, 0.6717, 0.578], ["Si", 0.6742, 0.612, 0.9714], ["Si", 0.0682, 0.9097, 0.4543], ["Y", 0.8234, 0.9047, 0.2642], ["Y", 0.8252, 0.7577, 0.575], ["O", 0.693, 0.5858, 0.2752], ["Si", 0.1903, 0.0183, 0.0019], ["N", 0.1478, 0.2171, 0.6422], ["O", 0.5117, 0.9613, 0.3845], ["Y", 0.3351, 0.7956, 0.5259], ["Y", 0.551, 0.7499, 0.7342], ["Si", 0.1147, 0.4946, 0.8681], ["O", 0.1848, 0.9287, 0.5313], ["Si", 0.0481, 0.2774, 0.7374], ["O", 0.9787, 0.1833, 0.81], ["O", 0.3436, 0.5868, 0.1684], ["O", 0.5887, 0.0663, 0.7798], ["O", 0.9859, 0.0261, 0.4408], ["O", 0.3625, 0.3506, 0.6756], ["N", 0.3737, 0.3991, 0.3824], ["O", 0.118, 0.36, 0.8302], ["O", 0.4792, 0.6788, 0.4042], ["O", 0.296, 0.022, 0.3167], ["N", 0.7287, 0.869, 0.7223], ["O", 0.2649, 0.3395, 0.0388], ["O", 0.3087, 0.0918, 0.9893], ["O", 0.3359, 0.197, 0.5089], ["O", 0.5166, 0.865, 0.5749], ["O", 0.1262, 0.8724, 0.322], ["Y", 0.7891, 0.4547, 0.7825], ["O", 0.9332, 0.3298, 0.0173], ["O", 0.7751, 0.7077, 0.9937], ["Y", 0.3983, 0.9896, 0.8324], ["Y", 0.5073, 0.533, 0.2685], ["O", 0.4759, 0.3882, 0.1365], ["O", 0.7541, 0.489, 0.976], ["O", 0.7358, 0.0785, 0.3186], ["Y", 0.0851, 0.6632, 0.3436], ["O", 0.435, 0.6241, 0.6137], ["O", 0.7427, 0.2678, 0.8356], ["O", 0.6949, 0.9151, 0.117], ["O", 0.892, 0.0478, 0.1477], ["O", 0.1502, 0.4853, 0.2757], ["O", 0.9424, 0.8806, 0.9914], ["O", 0.216, 0.9199, 0.9043], ["Si", 0.4411, 0.0424, 0.2995], ["Si", 0.8389, 0.1625, 0.8231], ["O", 0.3517, 0.8216, 0.7301], ["O", 0.9818, 0.8031, 0.4656], ["Y", 0.2034, 0.7535, 0.8223], ["N", 0.337, 0.8167, 0.1955], ["Si", 0.2968, 0.2294, 0.6508], ["O", 0.4814, 0.0234, 0.168], ["Si", 0.9919, 0.6117, 0.7106], ["Si", 0.6043, 0.9219, 0.4841], ["Y", 0.2691, 0.5058, 0.5923], ["Si", 0.6364, 0.3802, 0.5372], ["N", 0.9821, 0.5668, 0.8481], ["O", 0.6595, 0.0329, 0.5562], ["O", 0.8602, 0.5876, 0.652], ["O", 0.5413, 0.197, 0.0266], ["Si", 0.2257, 0.389, 0.3448], ["O", 0.2228, 0.6571, 0.4763], ["O", 0.2977, 0.6984, 0.9871], ["Y", 0.5371, 0.2645, 0.7791], ["Y", 0.7508, 0.8758, 0.9215], ["O", 0.8877, 0.7189, 0.232]]}, "run_times": ["r²SCAN and HSE06 on the channel's crystal in our DFT code (8 atoms): 8 s on 16 vCPUs (Intel Xeon).", "melt, quench and vibrations of the glass with PET-MAD, 6 runs (112 atoms): 2,660 to 3,033 s each on 4 vCPUs (AMD EPYC).", "r²SCAN relaxation of the glass in our DFT code, 6 runs (112 atoms): 192 to 630 s each on 16 vCPUs (AMD EPYC, Intel Xeon).", "levels of the glass in our DFT code, once with HSE06 and twice with dielectric-dependent PBE0, 6 runs (112 atoms): 183 to 418 s each on 16 vCPUs (AMD EPYC, Intel Xeon).", "melt and quench of the insulator on the channel with PET-MAD, 10 runs (281 atoms): 940 to 2,729 s each on 16 vCPUs (AMD EPYC, Intel Xeon).", "r²SCAN relaxation of the stack in our DFT code, 10 runs (377 atoms): 200 to 471 s each on 16 vCPUs (AMD EPYC, Intel Xeon)."]}